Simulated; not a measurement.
{"formula": "NaFeF3", "space_group": "Pnma", "property": "band gap and magnetic moments under pressure", "method": {"name": "r²SCAN+U (U = 2.5 eV on Fe), from cells of slightly less and more volume with the shape and atoms relaxed, at 0 K", "program": "dft", "known_error": "In our tests of r²SCAN on nine mostly stiff crystals without moments, the gap's dE/d ln V was on average 1.0 eV from the measured one and its dE/dP 7 meV per GPa, though a soft crystal's error per GPa can be many times that, and those tests say nothing of a magnet's slopes."}, "notes": ["The remaining notes are on the crystal's structure and ground state.", "In our tests on five chlorides and bromides, the gap in r²SCAN with a U was up to 1.5 eV too narrow. We have tested no fluoride, whose gap may be several eV too narrow.", "r²SCAN+U can choose the wrong magnetic order, or give one to a crystal that really has none."], "structure": {"cell": {"a": 5.639, "b": 7.923, "c": 5.427}, "sites": [["Na", "4c", 0.0581, 0.25, 0.4831], ["Fe", "4a", 0, 0, 0], ["F", "4c", 0.4443, 0.25, 0.6193], ["F", "8d", 0.2069, 0.5636, 0.6868]], "relaxed_in": "r²SCAN+U (U = 2.5 eV on Fe)", "starting_structure": "a calculated one from the Materials Project"}, "values": {"gap_slope_with_pressure_meV_per_GPa": 29.7, "gap_slope_with_log_volume_eV": -2.09, "least_direct_gap_slope_with_log_volume_eV": -2.09, "log_moment_slope_with_log_volume": 0.04, "hydrostatic_bulk_modulus_GPa": 70.3}, "ground_state": {"method": "r²SCAN+U", "program": "dft", "energy_above_hull_meV_per_atom": 0, "band_gap_eV": 3.02, "magnetic_order": "antiferromagnetic"}, "notes_on_the_results": {"notes": ["With 2% less and more volume (steps of 0.02 in ln V), and the shape and atoms relaxed, in the same magnetic order, the pressure changes by +1.46 and −1.35 GPa, which is a bulk modulus of 70.3 GPa. Each 1% of volume changes a by 0.18%, b by 0.39% and c by 0.42%.", "The r²SCAN+U gap changes by +43 meV when squeezed and by −41 meV when stretched, so dE/d ln V is −2.09 eV and dE/dP is 29.7 meV per GPa.", "The gap stays direct, so the least direct gap has nearly the same slope.", "The integral of the spin density's size, which is 0.78 μB per atom, changes by −0.08% when squeezed and by +0.08% when stretched, so d ln m/d ln V is 0.04."]}, "run_times": {"this_property": ["r²SCAN+U relaxation in a fixed cell, 8 runs (20 atoms, 150 k-points, spin-polarised): from 40 s (2 steps) to 2.1 min (5 steps) on 16 vCPUs (AMD EPYC), summing to 8.9 min.", "r²SCAN+U single point with band energies, 3 runs (20 atoms, 150 k-points, bands at 78 k-points, spin-polarised): 27 to 32 s each on 16 vCPUs (AMD EPYC), summing to 88 s.", "Together these used 2.8 vCPU-hours."]}}